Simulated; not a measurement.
{"formula": "Li2SrPbCl6", "space_group": "R3", "property": "electric field gradients and quadrupole couplings", "method": {"name": "r²SCAN+rVV10", "program": "dft", "known_error": "In our tests on 74 crystals, 83 quadrupole couplings of various elements lay typically 10% from the measured ones, and within 25% four times in five, though small ones can be far off."}, "notes": ["The gradients are for atoms at rest. Vzz is the tensor's principal value of largest size. A coupling is the size of eQVzz/h, for the isotope's tabulated quadrupole moment Q (Stone, IAEA, INDC(NDS)-0833, 2021). A site's number counts its element's sites in the structure's order.", "Spin–orbit coupling is left out, which can move the gradients at and beside Pb. In our tests it moved some heavy elements' by next to nothing, and Bi's in Bi₂Se₃ by over half.", "We haven't compared a gradient at Pb with measurement, so the known error doesn't cover it.", "The remaining notes are on the crystal's structure and ground state.", "Without spin–orbit coupling, the gap in r²SCAN+rVV10 of a halide of Tl or Pb is typically about 10% too narrow.", "With spin–orbit coupling a gap in r²SCAN+rVV10 is usually too narrow, so it needn't be nearer the real one than the gap without."], "structure": {"cell": {"a": 6.879, "c": 17.308}, "sites": [["Li", "3a", 0, 0, 0], ["Li", "3a", 0, 0, 0.4965], ["Sr", "3a", 0, 0, 0.2136], ["Pb", "3a", 0, 0, 0.7105], ["Cl", "9b", 0.0059, 0.5966, 0.7574], ["Cl", "9b", 0.0086, 0.4081, 0.2587]], "relaxed_in": "r²SCAN+rVV10", "starting_structure": "a calculated one from the Alexandria database"}, "values": {"sites": {"Li1": {"Vzz_1e21_V_per_m2": 0.019, "asymmetry": 0.0, "isotope": "7Li", "quadrupole_coupling_size_MHz": 0.018, "highest_NQR_line_MHz": 0.009}, "Li2": {"Vzz_1e21_V_per_m2": 0.02, "asymmetry": 0.0, "isotope": "7Li", "quadrupole_coupling_size_MHz": 0.02, "highest_NQR_line_MHz": 0.01}, "Sr": {"Vzz_1e21_V_per_m2": 3.32, "asymmetry": 0.0, "isotope": "87Sr", "quadrupole_coupling_size_MHz": 24.5, "highest_NQR_line_MHz": 4.08}, "Pb": {"Vzz_1e21_V_per_m2": 4.45, "asymmetry": 0.0}, "Cl1": {"Vzz_1e21_V_per_m2": 2.95, "asymmetry": 0.66, "Vzz_axis": "at 70° to its shortest bond (to Li)", "isotope": "35Cl", "quadrupole_coupling_size_MHz": 5.82, "highest_NQR_line_MHz": 3.11}, "Cl2": {"Vzz_1e21_V_per_m2": 3.93, "asymmetry": 0.42, "Vzz_axis": "at 81° to its shortest bond (to Li)", "isotope": "35Cl", "quadrupole_coupling_size_MHz": 7.76, "highest_NQR_line_MHz": 3.99}}}, "ground_state": {"method": "r²SCAN+rVV10", "program": "dft", "energy_above_hull_meV_per_atom": 47, "magnetic_order": "none"}, "notes_on_the_results": {"notes": ["By Löwdin's projections, Cl1's p orbital along the axis of Vzz holds 1.80 electrons, and the two across it 1.89 each on average; Cl2's p orbital along the axis of Vzz holds 1.79 electrons, and the two across it 1.89 each on average. These counts move charge from anions to cations, so they compare only between sites with like neighbours, and to about 0.03 electron. In our tests an imbalance of under 0.2 electron followed the gradient poorly."]}, "run_times": {"this_property": ["r²SCAN+rVV10 single point with electric field gradients (10 atoms, 196 k-points): 44 s on 4 vCPUs (Intel Xeon).", "r²SCAN+rVV10 single point (10 atoms, 196 k-points): 42 s on 4 vCPUs (Intel Xeon).", "Together these used 5.7 vCPU-minutes."]}}